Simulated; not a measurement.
{"formula": "Tl2PbSnF6", "space_group": "P1", "property": "band gap", "method": {"name": "HSE06, without phonons or spin–orbit coupling, but for the values that name the coupling", "program": "dft", "known_error": "In our tests on ten halides of Tl or Pb, HSE06 without spin–orbit coupling missed the measured gap by 0.3 eV on average, either way."}, "notes": ["The change that spin–orbit coupling makes to the gap is from HSE06 made self-consistent with it.", "In our tests on five halides of Tl or Pb, HSE06's gap with the coupling was 0.4 to 1.0 eV narrower than the measured one.", "Coordinates of k are in the reciprocal axes of the conventional cell."], "structure": {"cell": {"a": 6.664, "b": 6.111, "c": 6.646, "alpha": 68.47, "beta": 54.4, "gamma": 69.36}, "sites": [["Tl", "1a", 0, 0, 0], ["Tl", "1a", 0.4923, 0.5064, 0.4988], ["Pb", "1a", 0.254, 0.2554, 0.2567], ["Sn", "1a", 0.769, 0.746, 0.7556], ["F", "1a", 0.1232, 0.8922, 0.5614], ["F", "1a", 0.0594, 0.3869, 0.6338], ["F", "1a", 0.43, 0.6008, 0.1166], ["F", "1a", 0.6282, 0.0553, 0.9231], ["F", "1a", 0.5391, 0.1253, 0.3617], ["F", "1a", 0.8838, 0.6035, 0.0167]], "relaxed_in": "r²SCAN", "starting_structure": "a calculated one from the Alexandria database"}, "values": {"band_gap_eV": 3.82, "gap_type": "indirect", "valence_top_at": "Γ", "conduction_bottom_at": "zone-boundary point k = (0.5, 0.5, 0)", "least_direct_gap_eV": 4.21, "least_direct_gap_at": "zone-boundary point k = (0.5, 0.5, 0)", "band_gap_with_spin_orbit_eV": 3.65, "least_direct_gap_with_spin_orbit_eV": 4.06}, "ground_state": {"method": "r²SCAN", "program": "dft", "energy_above_hull_meV_per_atom": 25, "band_gap_eV": 3.23, "band_gap_with_spin_orbit_eV": 3.04, "magnetic_order": "none"}, "run_times": {"this_property": ["HSE06 single point with band energies, 2 runs (10 atoms, 3×3×3 k-mesh): 17 s (bands at 2 k-points) and 45 s (bands at 9 k-points) on 16 vCPUs (Intel Xeon).", "HSE06+SOC single point with band energies (10 atoms, 3×3×3 k-mesh, bands at 2 k-points): 76 s on 16 vCPUs (AMD EPYC).", "Together these used 37 vCPU-minutes."]}}